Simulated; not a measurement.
{"material": "amorphous Al₄₇Si₃₃Hf₂₀ oxide", "family": "amorphous high-κ oxides", "design": {"base": "Al", "second": "Hf", "second_percent": 20, "third": "Si", "third_percent": 33, "fourth": null, "fourth_percent": 0, "nitrogen": 0}, "nominal_atomic_percent": {"Al": 17.0, "Hf": 7.23, "O": 63.83, "Si": 11.93}, "method": "One cell of this glass, which learned potentials quenched from the melt and DFT then relaxed. One cell's values scatter about the glass's. Springs kept the hot anions from pairing. So fast a quench leaves more disorder than a real glass has, and the composition may really crystallise or unmix. VASP then calculated the cells in r²SCAN+rVV10 at one k-point, without spin. A cell counts as relaxed if no force is over 0.15 eV/Å. A learned potential proposes how the ions follow a strain or a field, and directions in which it slides are pinned. That can leave one cell's modulus a fifth too high. The moduli are Voigt's averages, an upper bound. Neighbours are counted within 1.32 times the cation's usual distance to its three nearest anions, and their means are over the cations. The mean bond length averages each kind of bond's median. The formation energy is from the elements' crystals and molecules, whose runs had their own cutoff and k-meshes, with no correction. The electrons' responses are plain r²SCAN's. The spectrum is of independent electrons on a finer mesh, with the empty bands raised by HSE06's shift. Tauc's line is fitted where α is 30,000 to 200,000 per cm, and no gap is given where it ends well below the cells' lowest transitions. The index is at 633 nm, from ε∞ in a finite field, with that spectrum's dispersion.", "check_against_measurements": {"summary": "Against measurements on dense films and bulk glasses of oxides and oxynitrides, this method's mean error, and its root-mean-square error in a change, were: density 1% low and 5% (45 cases); Young's modulus 18% low and 21% (29 cases); index 1% high and 3% (34 cases); dielectric constant κ 3% low and 37% (76 cases); Tauc gap 13% low and 23% (31 cases, and 1 with no value). Over amorphous materials of all sorts, they were 1% high and 2% for 50 bond lengths, and 1% high and 13% for 53 coordination numbers. No formation energy or thermal conductivity was compared.", "properties": {"density": {"bar": "met", "least_change_taken_as_resolved": "12%"}, "Young's modulus": {"bar": "missed, with an error in a change of 21% (23% among films), against a bar of 11% and 64% for predicting no change", "least_change_taken_as_resolved": "26%"}, "refractive index": {"bar": "missed, with an error in a change of 4.1% among films, against a bar of 3.5% and 19% for predicting no change", "least_change_taken_as_resolved": "7%"}, "dielectric constant κ": {"bar": "missed, with an error in a change of 37% (45% among films), against a bar of 15% and 90% for predicting no change", "least_change_taken_as_resolved": "57%"}, "Tauc gap": {"bar": "missed, with an error in a change of 23%, against a bar of 9% and 39% for predicting no change", "least_change_taken_as_resolved": "26%"}, "mean bond length": {"bar": "missed, with an error in a change of 2.7% among films, against a bar of 2% and 22% for predicting no change", "least_change_taken_as_resolved": "4%"}, "mean coordination number": {"bar": "missed, with an error in a change of 13% (15% among films), against a bar of 10% and 69% for predicting no change", "least_change_taken_as_resolved": "17%"}}}, "atoms_in_the_cell": {"Al": 16, "Hf": 8, "O": 62, "Si": 11}, "density_g_per_cm3": 4.577, "youngs_modulus_gpa": 120.776, "mean_coordination": 4.686, "mean_bond_length_angstrom": 1.846, "formation_energy_ev_per_atom": -3.23, "bulk_modulus_gpa": 88.143, "shear_modulus_gpa": 47.488, "failures": [], "structure_from_the_learned_potential": {"cubic_cell_side_angstrom": 10.496, "positions_angstrom": {"Al": [[7.196, 5.17, 7.02], [5.759, 10.43, 6.705], [1.404, 8.064, 6.55], [8.725, 10.031, 7.403], [8.459, 7.357, 5.275], [7.648, 10.202, 4.477], [10.026, 4.394, 5.377], [5.898, 1.393, 3.597], [10.457, 9.574, 3.966], [6.075, 9.276, 1.727], [9.133, 2.077, 3.21], [0.17, 1.799, 6.098], [3.976, 6.723, 7.817], [1.913, 4.881, 6.67], [3.499, 1.77, 7.452], [2.731, 5.766, 4.214]], "Hf": [[5.112, 6.408, 1.604], [4.233, 1.528, 0.023], [3.571, 3.082, 2.62], [2.897, 8.723, 3.428], [9.712, 4.431, 1.126], [9.955, 4.147, 8.507], [2.685, 4.22, 9.972], [7.415, 4.448, 3.797]], "O": [[8.821, 5.619, 4.77], [5.306, 8.973, 5.883], [2.27, 1.62, 6.235], [5.933, 1.732, 9.542], [10.239, 7.438, 6.549], [3.281, 6.196, 0.529], [1.964, 9.264, 7.711], [4.829, 1.558, 2.038], [9.091, 0.278, 3.623], [1.389, 8.562, 4.837], [5.92, 6.192, 10.356], [1.178, 5.279, 5.008], [1.525, 4.783, 8.467], [2.153, 2.371, 3.729], [7.34, 2.4, 3.37], [0.614, 3.524, 6.679], [6.322, 10.039, 0.203], [1.082, 9.523, 2.485], [4.08, 5.214, 8.71], [2.457, 6.658, 6.889], [4.149, 8.174, 8.704], [2.652, 2.71, 0.917], [7.035, 10.44, 8.017], [9.179, 6.262, 1.672], [9.796, 6.136, 8.868], [8.331, 9.226, 5.795], [9.176, 8.126, 3.663], [0.438, 0.076, 0.104], [9.136, 3.942, 2.909], [3.347, 0.035, 4.175], [6.484, 0.791, 5.328], [0.248, 2.575, 9.642], [6.295, 5.11, 2.438], [1.128, 5.138, 0.805], [7.027, 7.794, 1.886], [7.92, 6.825, 7.049], [8.774, 4.288, 6.893], [4.495, 8.42, 2.052], [6.319, 4.391, 5.595], [6.464, 10.214, 3.131], [3.939, 7.208, 4.514], [9.143, 8.75, 8.507], [3.152, 2.467, 8.971], [3.698, 5.029, 2.906], [8.684, 4.067, 10.082], [9.784, 2.687, 4.801], [9.343, 8.865, 1.224], [3.491, 4.54, 5.666], [9.812, 2.096, 1.498], [2.001, 6.889, 2.767], [8.533, 0.938, 9.927], [6.546, 4.469, 8.439], [3.311, 10.341, 9.97], [9.708, 0.903, 7.173], [0.737, 0.486, 4.837], [4.869, 2.58, 6.835], [4.878, 2.775, 4.249], [1.217, 7.916, 0.47], [5.303, 6.476, 6.705], [4.212, 0.15, 7.616], [6.731, 7.142, 4.603], [4.767, 3.865, 0.144]], "Si": [[6.998, 0.536, 9.61], [5.5, 4.857, 9.539], [2.237, 1.084, 4.689], [5.386, 7.459, 5.422], [1.843, 6.586, 1.163], [8.649, 7.69, 2.109], [3.317, 9.523, 8.562], [0.401, 9.237, 0.985], [9.28, 7.28, 7.902], [9.995, 1.422, 0.009], [4.865, 3.621, 5.654]]}}, "structure_relaxed_by_dft": {"cubic_cell_side_angstrom": 10.467, "positions_angstrom": {"Al": [[7.145, 5.176, 6.993], [5.74, 10.411, 6.69], [1.399, 8.035, 6.531], [8.708, 10.012, 7.39], [8.449, 7.343, 5.265], [7.636, 10.171, 4.458], [9.993, 4.386, 5.351], [5.879, 1.383, 3.58], [10.439, 9.548, 3.948], [6.051, 9.251, 1.71], [9.109, 2.071, 3.212], [0.184, 1.798, 6.088], [3.969, 6.683, 7.806], [1.908, 4.862, 6.648], [3.49, 1.756, 7.44], [2.71, 5.769, 4.197]], "Hf": [[5.097, 6.386, 1.602], [4.227, 1.516, 0.029], [3.58, 3.093, 2.602], [2.895, 8.711, 3.411], [9.683, 4.39, 1.113], [9.906, 4.147, 8.475], [2.646, 4.191, 9.943], [7.403, 4.44, 3.782]], "O": [[8.798, 5.62, 4.753], [5.281, 8.944, 5.89], [2.263, 1.629, 6.219], [5.92, 1.753, 9.499], [10.202, 7.416, 6.538], [3.276, 6.168, 0.521], [1.948, 9.232, 7.696], [4.82, 1.545, 2.032], [9.075, 0.279, 3.608], [1.388, 8.536, 4.821], [5.904, 6.152, 10.327], [1.166, 5.265, 4.988], [1.507, 4.791, 8.437], [2.148, 2.388, 3.711], [7.32, 2.396, 3.353], [0.608, 3.516, 6.665], [6.299, 10.027, 0.192], [1.093, 9.503, 2.464], [4.06, 5.17, 8.692], [2.459, 6.637, 6.861], [4.139, 8.133, 8.693], [2.64, 2.683, 0.922], [7.02, 10.42, 7.989], [9.156, 6.235, 1.666], [9.749, 6.12, 8.866], [8.319, 9.207, 5.782], [9.153, 8.11, 3.647], [0.451, 0.085, 0.081], [9.14, 3.937, 2.917], [3.357, 0.049, 4.161], [6.463, 0.781, 5.306], [0.273, 2.62, 9.664], [6.268, 5.058, 2.413], [1.111, 5.125, 0.797], [7.003, 7.768, 1.869], [7.887, 6.819, 7.034], [8.741, 4.301, 6.862], [4.472, 8.409, 2.042], [6.299, 4.376, 5.568], [6.458, 10.179, 3.114], [3.924, 7.194, 4.507], [9.114, 8.738, 8.503], [3.129, 2.449, 8.951], [3.691, 5.041, 2.899], [8.628, 4.035, 10.047], [9.747, 2.669, 4.803], [9.324, 8.84, 1.207], [3.482, 4.519, 5.655], [9.785, 2.079, 1.509], [1.982, 6.881, 2.754], [8.52, 0.956, 9.895], [6.519, 4.437, 8.402], [3.29, 10.297, 9.962], [9.702, 0.91, 7.183], [0.743, 0.488, 4.82], [4.868, 2.549, 6.82], [4.856, 2.752, 4.238], [1.227, 7.897, 0.436], [5.303, 6.438, 6.694], [4.199, 0.14, 7.611], [6.714, 7.125, 4.584], [4.741, 3.824, 0.161]], "Si": [[6.982, 0.556, 9.572], [5.484, 4.809, 9.521], [2.239, 1.098, 4.668], [5.368, 7.434, 5.41], [1.839, 6.567, 1.149], [8.626, 7.665, 2.094], [3.303, 9.482, 8.553], [0.411, 9.215, 0.962], [9.243, 7.269, 7.897], [9.982, 1.429, 0.014], [4.852, 3.598, 5.643]]}}, "run_times": ["melt and quench on the learned potential PET-MAD-S 1.6 (with VASP's single points, to correct its pressure), 6 runs (97 to 102 atoms): 6,058 to 8,103 s each on 4 vCPUs (AMD EPYC).", "r²SCAN+rVV10 relaxation in VASP, 6 runs (97 to 102 atoms): 313 to 1,205 s each on 16 vCPUs (AMD EPYC).", "r²SCAN response to a field in VASP, 4 runs (97 to 102 atoms): 813 to 1,339 s each on 16 vCPUs (AMD EPYC, Intel Xeon).", "r²SCAN+rVV10 force constants in VASP, 4 runs (97 to 102 atoms): 435 to 781 s each on 16 vCPUs (AMD EPYC, Intel Xeon).", "r²SCAN+rVV10 elastic constants in VASP, 6 runs (97 to 102 atoms): 674 to 1,127 s each on 16 vCPUs (AMD EPYC, Intel Xeon).", "HSE06 levels in VASP, 4 runs (97 to 102 atoms): 98 to 212 s each on 16 vCPUs (AMD EPYC, Intel Xeon).", "r²SCAN optical spectrum in VASP, 4 runs (97 to 102 atoms): 315 to 768 s each on 16 vCPUs (AMD EPYC, Intel Xeon)."]}